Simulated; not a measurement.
{"formula": "NaCo2(SO3)2(OH)·H2O", "space_group": "P-1", "property": "band gap", "method": {"name": "HSE06, without phonons or spin–orbit coupling", "program": "dft", "known_error": "In our tests on 44 magnetic insulators of 3d metals, HSE06 missed the measured gap, mostly an edge of absorption, by 0.7 eV on average, and was usually too wide."}, "notes": ["The least direct gap is taken within one spin.", "Excitations within a partly filled d shell can absorb light far below this gap.", "Coordinates of k are in the reciprocal axes of the conventional cell.", "The remaining notes are on the crystal's structure and ground state.", "r²SCAN+U+rVV10 can choose the wrong magnetic order, or give one to a crystal that really has none."], "structure": {"cell": {"a": 6.283, "b": 7.711, "c": 8.779, "alpha": 100.19, "beta": 109.44, "gamma": 112.18}, "sites": [["Na", "2i", 0.0752, 0.1807, 0.4131], ["Co", "1a", 0, 0, 0], ["Co", "1d", 0.5, 0, 0], ["Co", "2i", 0.3169, 0.8293, 0.3085], ["H", "2i", 0.0519, 0.5541, 0.771], ["H", "2i", 0.1147, 0.7116, -0.0029], ["H", "2i", 0.2002, 0.4495, 0.2258], ["S", "2i", 0.2527, 0.2573, 0.7993], ["S", "2i", 0.4352, 0.6938, 0.6531], ["O", "2i", 0.0172, 0.8359, 0.351], ["O", "2i", 0.09, 0.5135, 0.201], ["O", "2i", 0.2107, 0.8519, 0.0695], ["O", "2i", 0.2289, 0.0791, 0.8672], ["O", "2i", 0.2891, 0.2565, 0.2308], ["O", "2i", 0.3186, 0.741, 0.7727], ["O", "2i", 0.4121, 0.2592, 0.702], ["O", "2i", 0.4717, 0.8581, 0.5716]], "relaxed_in": "r²SCAN+U+rVV10 (U = 2.3 eV on Co)", "starting_structure": "a measured one from the Crystallography Open Database"}, "values": {"band_gap_eV": 4.49, "gap_type": "between opposite spins", "valence_top_at": "zone-boundary point k = (0.5, −0.5, 0)", "conduction_bottom_at": "zone-boundary point k = (0, 0.5, 0)", "least_direct_gap_eV": 4.65, "least_direct_gap_at": "zone-boundary point k = (0.5, −0.5, 0)", "sizes_of_the_largest_moments_within_atomic_spheres_μB": {"Co": 2.64}}, "ground_state": {"method": "r²SCAN+U+rVV10", "program": "dft", "energy_above_hull_meV_per_atom": 78, "band_gap_eV": 3.31, "magnetic_order": "ferrimagnetic"}, "notes_on_the_results": {"notes": ["The valence top is in the spin of the positive moments, and the conduction bottom in the other.", "The remaining notes are on the crystal's structure and ground state.", "Its opposed Co moments are equal, as in an antiferromagnet, and it counts as ferrimagnetic only because no symmetry relates their sites."]}, "run_times": {"this_property": ["HSE06 single point with band energies (32 atoms, 3×3×3 k-mesh, bands at 7 k-points, spin-polarised): 2.6 min on 16 vCPUs (AMD EPYC)."]}}